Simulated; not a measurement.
{"formula": "MnFe", "space_group": "Pmmn", "property": "magnetocrystalline anisotropy and orbital moments", "method": {"name": "r²SCAN with spin–orbit coupling, in the projected form, by second variation, summed by tetrahedra", "program": "dft", "known_error": "On 20 ferromagnetic metals in our tests, given their measured structures and orders, it had the measured easy direction for 16 and the anisotropy constant within a factor of two for 10, but another order can reverse its sign. r²SCAN has no unique form for spins that can tilt. On 60 random magnets with small cells, in the DFT code but with smearing, older PAW data and coarser k-meshes, the spin–orbit part in its multicollinear form, which we trust less, differed from the projected form's by a median of 21%, and had the other sign for 6. In the projected form, second variation came within 10% of self-consistent runs for 56 of the 58 of those that had both."}, "notes": ["These values belong to the calculated collinear order, which may well not be the real one, and another order would have others.", "In the calculated order, spins are opposed in all of the Mn–Mn pairs at 2.50 Å and in all of the Fe–Mn pairs at 2.54 Å. The real crystal's pattern can be another.", "The remaining notes are on the crystal's structure and ground state.", "r²SCAN puts the magnetic metals Cr, Fe and Co too low in energy beside many of their compounds, so one that has been made can seem unstable, most of all where that element is among its competing phases.", "r²SCAN can give a metal moments that are too large, or that the real one lacks, and can choose the wrong order.", "r²SCAN's large moments on Mn made several metals' volumes over 5% too large in our tests."], "caution": "Some of these results are doubtful; see the notes after them.", "values": {"anisotropy_constant_MJ_per_m3": 0.053, "anisotropy_energy_meV_per_magnetic_atom": 0.0042, "easy_axis": "c", "hard_axis": "b", "direction_is_clear_of_the_k_point_error": true, "orbital_moments_μB": {"spins along c": {"Mn": 0.005, "Fe": 0.051}, "spins along a": {"Mn": 0.006, "Fe": 0.046}}}, "structure": {"origin_choice": 2, "cell": {"a": 3.023, "b": 3.972, "c": 4.189}, "sites": [["Mn", "2a", 0.25, 0.25, 0.0199], ["Fe", "2b", 0.25, 0.75, 0.4942]], "relaxed_in": "r²SCAN", "starting_structure": "a calculated one from the Open Quantum Materials Database"}, "ground_state": {"method": "r²SCAN", "program": "dft", "energy_above_hull_meV_per_atom": 48, "magnetic_order": "antiferromagnetic"}, "notes_on_the_results": {"notes": ["Spin–orbit coupling is added to the collinear state by second variation. In r²SCAN the spin moments within atomic spheres are Mn ±3.32, Fe ±2.76 μB. The magnetic atoms are taken to be those of Mn and Fe.", "The easiest direction is c. Spins along a cost 0.0042 meV per magnetic atom more, and along b, the hardest, 0.0919. The barrier between the first two is K = 0.053 MJ/m³, to within about 0.026 from the k-points and how they are summed.", "In meV per magnetic atom, the energy along a less that along c is made of +0.067 from spin–orbit coupling in second variation with smearing, +0.001 from removing the smearing and −0.064 from the dipolar fields between the atoms (without a sample's shape). Half the change in each element's spin–orbit energy is Mn −0.027, Fe +0.093. That splits what two elements cause together equally between them, and would add up to the first part if second order were exact.", "Orbital moments are means over a site's atoms, projected on orthogonalised (Löwdin) atomic orbitals, in second variation, and positive where parallel to the atom's spin.", "The dipolar part is summed over the spin density of the run without spin–orbit coupling. It leaves out each atom's field on itself, taking an atom to be all the points that lie nearest to it. With touching spheres as the atoms, it would be −0.062 meV per magnetic atom, in place of −0.064.", "In its projected form, r²SCAN sees the spin density only along the direction that is being tested, so a tilt of the spins away from that direction has no exchange field.", "The finest k-mesh has 3,456 points. The directions' energies are summed on it by tetrahedra, which have no smearing but converge more slowly with the k-mesh. The density, the spin and orbital moments and the elements' shares have a Gaussian smearing of 0.1 eV. The PAW data and the cutoff, of 561 eV, are the defaults of the DFT code.", "The anisotropy is for 0 K, and includes the dipolar energy. We haven't tested the orbital moments against measurements. The anisotropy belongs to the distorted crystal, and can be quite different in space group P-6m2, with which the relaxation began.", "The remaining notes are on the crystal's structure and ground state.", "The crystal's relaxation began in space group P-6m2 with 2 atoms in the primitive cell, and didn't keep that symmetry."]}, "run_times": {"this_property": ["r²SCAN single point (8 atoms, 432 k-points, spin-polarised): 15 s on 4 vCPUs (Intel Xeon).", "NumPy and SciPy, dipolar sum over the spin density: 2 s on 4 vCPUs (Intel Xeon).", "r²SCAN single point with force-theorem magnetic anisotropy, continued from the converged state (8 atoms, 432 k-points, 3,456-point k-mesh for the non-self-consistent bands, spin-polarised): 3.9 min on 4 vCPUs (Intel Xeon).", "Together these used 17 vCPU-minutes."]}}